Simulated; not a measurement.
{"formula": "Sb2Te3", "space_group": "R-3m", "property": "point defect", "of": {"defect": "Mg on Sb's site"}, "method": {"name": "r²SCAN+rVV10 supercell at one k-point, searched from several starting structures in PBEsol, corrected for its size, and set against HSE06's band edges, with the energies of the states that are stable or nearly so from a larger supercell of 95 atoms", "program": "VASP 6.6.1, with our DFT code for the band edges and the permittivity, and pydefect 0.10.1 for the correction", "known_error": "Twenty-four acceptors' levels were 0.26 eV from measured ones on average, and mostly too deep; formation energies were 0.5 eV off for Schottky and Frenkel pairs, nearly all in halides, and a like calculation of neutral oxygen vacancies was 0.8 eV off; those tests had no larger supercell, with which 21 acceptors' error fell from 0.22 to 0.16 eV."}, "notes": ["Only the nearest neighbours are listed, so longer bonds may be left out.", "The remaining notes are on the crystal's structure and ground state.", "The ground state's two gaps alone don't show whether spin–orbit coupling has inverted the bands.", "Without spin–orbit coupling, a narrow gap in r²SCAN+rVV10 of a compound of Sb, Te, Hg or Tl can be too wide as well as too narrow.", "With spin–orbit coupling a gap in r²SCAN+rVV10 is usually too narrow, unless the bands are inverted, so it needn't be nearer the real one than the gap without."], "caution": "The crystal's structure or ground state is in some doubt; see the notes after the results.", "structure": {"cell": {"a": 4.284, "c": 30.999}, "sites": [["Sb", "6c", 0, 0, 0.3971], ["Te", "3a", 0, 0, 0], ["Te", "6c", 0, 0, 0.2148]], "relaxed_in": "r²SCAN+rVV10", "starting_structure": "a measured one from the Crystallography Open Database"}, "values": {"host_band_gap_eV": 0.43, "stable_charges": [0, -1], "transition_levels": [{"charges": "0/-1", "above_valence_band_eV": 0.0, "below_conduction_band_eV": 0.43, "kind": "shallow acceptor"}], "formation_energy_with_fermi_level_at_valence_band_top_eV": {"0": 0.02, "-1": 0.02}, "formation_energy_with_fermi_level_in_mid_gap_eV": -0.19, "growth_for_these_energies": {"favours_the_defect": "most", "chemical_potentials_from_elements_at_0_K_eV": {"Mg": -1.97, "Sb": -0.2}, "in_equilibrium_with": ["solid MgTe from the Materials Project", "solid MgTe₂ from the Materials Project"]}}, "ground_state": {"method": "r²SCAN+rVV10", "program": "our DFT code", "energy_above_hull_meV_per_atom": 0, "magnetic_order": "none"}, "notes_on_the_results": {"notes": ["Charges from +1 to −1 were calculated, in a supercell of 50 atoms whose images lie 11.3 Å apart. There, at one mean-value k-point, away from Γ, VASP relaxed twelve defect structures with PBEsol, and then, with r²SCAN+rVV10, the best at each charge that the defect held. A relaxation stops, often at its first step in the second functional, once it is predicted to gain under 4 meV more in the first or 8 meV in the second, and that gain is counted. One that runs out of steps may have up to 50 meV left. The size correction (after Kumagai and Oba) uses a static permittivity of 26 to over 200 by axis, from our DFT code's perturbation theory with r²SCAN. That functional gives this crystal a direct gap of only 0.31 eV, so the permittivity is a rough one, from a coarse k-mesh that avoids the points of high symmetry.", "Aligned by the mean electrostatic potential, HSE06's valence-band top lies 0.12 eV below r²SCAN+rVV10's, and its conduction-band bottom 0.04 eV above r²SCAN+rVV10's, whose gap is 0.28 eV with the supercell's settings. These values leave out spin–orbit coupling, which narrows the ground state's gap by 0.20 eV. Unless it is said below, a deep level stays put while those edges move, so its depth changes by that edge's shift.", "With r²SCAN+rVV10, VASP also relaxed the states that are stable or nearly so in a larger supercell, of 95 atoms whose images lie 14.9 Å apart, and corrected them likewise. That changed their energies by −0.06 eV at −1. The results include those changes, while the structures and any other state's energy are the first cell's. Counting from the valence-band top, the first cell alone gave (0/−1) shallow, under 0.01 eV from the valence-band top by a hydrogen-like model.", "The level (0/−1) is shallow: no deeper state of its hole was found by a search that began in PBEsol, and a hydrogen-like model with a calculated band mass of 0.14 free-electron masses binds it by under 0.01 eV.", "At a charge of −1, it has 6 Te at 2.93 to 3.08 Å, where Sb had 6 Te at 3.00 to 3.17 Å.", "With the Fermi level less than 0.41 eV below the conduction-band bottom its energy is below zero, so it would form until it had pushed the Fermi level back.", "The remaining notes are on the crystal's structure and ground state.", "Learned potentials relaxed some other structures of this formula and put them higher, and DFT didn't calculate them, so one may still be lower."]}, "run_times": {"this_property": ["Our DFT code, r²SCAN single point, 2 runs (5 atoms): 3 s (64 k-points) and 5 s (338 k-points) on 4 vCPUs (AMD EPYC 9R45).", "Our DFT code, r²SCAN single point with band energies (5 atoms, 169 k-points, bands at 88 k-points): 3 s on 16 vCPUs (Intel Xeon).", "Our DFT code, r²SCAN single point with band energies, 4 runs (5 atoms): from 3 s (121 k-points, bands at 4 k-points) to 5 s (169 k-points, bands at 23 k-points) on 4 vCPUs, summing to 16 s.", "Our DFT code, HSE06 single point with band energies (5 atoms, 100 k-points, bands at 8 k-points): 64 s on 16 vCPUs (AMD EPYC).", "Our DFT code, r²SCAN DFPT permittivity and Born charges with their ground state (5 atoms, 50 k-points): 73 s on 4 vCPUs (AMD EPYC).", "Our DFT code, r²SCAN DFPT Γ-point phonons with their ground state (5 atoms, 50 k-points): 2.5 min on 4 vCPUs (AMD EPYC).", "pydefect, finite-size charge corrections, 12 runs: 2 to 4 s each on 4 vCPUs, summing to 30 s.", "Its runs, timed or not, include those on the perfect crystal, and any on an element, but not those behind its hull of competing phases."]}}